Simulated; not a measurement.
{"formula": "Ba2SrGe2", "space_group": "C2/c", "property": "Bader charges", "method": {"name": "r²SCAN, with Bader's analysis of the density", "program": "our DFT code", "known_error": "In our tests on over 100 crystals, our DFT code's and VASP's mean charges of an element differed by 0.01 e in the median, and by about 0.3 e at most, in perchlorates, where our DFT code's match a calculation with all the electrons."}, "notes": ["A Bader charge is not an oxidation state: in a salt it's usually smaller, and in an alloy it also counts how the atoms share the space.", "Our own script averages the atoms' charges, and gives any maximum of the density on a bond between two like atoms of a non-metal or metalloid to those atoms.", "Electrons between the atoms, as in an electride, count as an atom's unless the density has a maximum there."], "caution": "The crystal's structure or ground state is in some doubt; see the notes after the results.", "values": {"mean_charges_e": {"Ba": 1.13, "Sr": 1.25, "Ge": -1.76}, "mean_basin_volumes_Å3": {"Ba": 34.8, "Sr": 24.1, "Ge": 46.3}}, "structure": {"cell": {"a": 12.348, "b": 7.148, "c": 8.596, "beta": 100.92}, "sites": [["Ba", "8f", 0.1573, 0.1209, 0.1472], ["Sr", "4e", 0, 0.5611, 0.25], ["Ge", "8f", 0.1574, 0.3271, 0.5167]], "relaxed_in": "r²SCAN", "starting_structure": "a calculated one from the Alexandria database"}, "ground_state": {"method": "r²SCAN", "program": "our DFT code", "energy_above_hull_meV_per_atom": 65, "magnetic_order": "none"}, "notes_on_the_results": {"notes": ["The remaining notes are on the crystal's structure and ground state.", "The ground state's bands, in r²SCAN, touch or overlap only slightly, and that functional can close a real gap."]}, "run_times": {"this_property": ["Our DFT code, r²SCAN single point with Bader charges (10 atoms, 245 k-points): 13 s on 16 vCPUs (AMD EPYC)."]}}